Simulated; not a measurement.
{"formula": "NiWO4", "space_group": "P2/c", "property": "each d shell's own U and V, and the gap and moments with them", "method": {"name": "linear response for U and V, starting from the crystal as relaxed in r²SCAN+U (U = 2.4 eV on Ni and 3 eV on W)", "program": "dft", "settings": {"element": "Ni"}, "run_in": "PBEsol+U+V", "as_run": ["The DFT code calculated U and V by linear response in PBEsol, in the ground state's magnetic order and with no atom moved, and repeated that until they were self-consistent."], "by_quantity": ["band gap, spin moment of Ni: PBEsol with its own U and V"], "in_general": "U, the repulsion within a d shell, and V, that with the ligands' p shells, come from their occupations' response to shifted levels, self-consistently in PBEsol, on the ground state's structure and magnetic order. A U belongs to its functional and orbitals, here the 2+ ions'. Gaps missed measured ones by 0.7 eV on average. A 3d oxide's valence top can be falsely O p, as in LiCoO₂. The DFT code calculates the states, their responses and each U and V. Our own scripts take means, gaps and orbitals' shares from its outputs, and the middle of any V that it gives only as a range.", "caveats": ["U and V are calculated, but the orbitals on which they act were chosen here partly for giving gaps nearer to some measured ones, perhaps including this crystal's."]}, "notes": ["The DFT code calculated U and V by linear response in PBEsol, in the ground state's magnetic order and with no atom moved, and repeated that until they were self-consistent."], "values": {"mean_U_by_linear_response_in_eV": 8.53, "mean_V_to_the_ligands_by_linear_response_in_eV": 1.13, "band_gap_by_PBEsol+U+V_in_eV": 3.54, "largest_moment_of_an_atom_by_PBEsol+U+V_in_μB": 1.72, "d_share_of_the_valence-band_top_by_PBEsol+U+V_in_%": 6}, "structure": {"cell": {"a": 4.611, "b": 5.674, "c": 4.918, "beta": 89.97}, "sites": [["Ni", "2e", 0, 0.1581, 0.25], ["W", "2f", 0.5, 0.6799, 0.25], ["O", "4g", 0.2421, 0.1227, 0.5967], ["O", "4g", 0.2809, 0.392, 0.068]], "relaxed_in": "r²SCAN+U (U = 2.4 eV on Ni and 3 eV on W)", "starting_structure": "a measured one from the Crystallography Open Database"}, "notes_on_the_results": {"notes": ["U: Ni 8.53 and W 3.78 eV. V: Ni–O 1.12 eV at 2.05 Å and 1.09 eV at 2.09 Å, with 1.17 eV at lengths between; W–O 0.95 eV at 1.80 Å and 0.73 eV at 2.12 Å, with 0.88 eV at lengths between.", "Raising the d levels of one Ni atom drives electrons out of its shell at 0.0553 per eV with the potential held, and at 0.0386 once the other electrons have responded. U is roughly the difference of those two rates' reciprocals.", "Occupations of the natural d orbitals, out of 1: Ni, 8.17 electrons, majority 0.99 × 5 and minority 0.99 × 3, 0.11 × 2; W, 3.52 electrons, 0.39 × 2, 0.34 × 2, 0.31 of each spin.", "Band gap: U and V give 3.54 eV, the same U alone gives 3.27 eV, and plain PBEsol gives 0.97 eV.", "Moments within atomic spheres, with U and V, with the same U alone and with neither, in turn: Ni 1.72, 1.75 and 1.48 μB.", "Within 0.3 eV of the k-mesh's band edges, the valence band is 93% O p and 4% Ni d, and the conduction band 65% W d, 15% Ni d and 15% O p. Here d is counted on the 2+ ions' orbitals. So large a U sinks the filled d levels too far: the top came out mostly O p even in oxides whose real top is a 3d shell's, such as LiCoO₂, so this can't show whether the real top is d or p."]}, "run_times": {"this_calculation": ["PBEsol+U+V self-consistent Hubbard parameters by DFPT with ground states and bands (24 atoms, 8 k-points, 4-point q-mesh, spin-polarised): 15 min on 32 vCPUs (Intel Xeon)."]}}